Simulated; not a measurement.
{"formula": "Nb2FeSi2", "space_group": "Immm", "property": "optical response and colour of a metal", "method": {"name": "r²SCAN", "program": "dft", "known_error": "In our tests on 21 metals, its reflectance near 633 nm missed the measured one by 4 percentage points in the median, but by 19 to 28 in copper, TiN and AuAl₂, and in an earlier test by 38 in VN."}, "notes": ["The spectrum is that of independent particles, without local fields or spin–orbit coupling. The free electrons' damping isn't calculated, but taken as 0.1 eV. The transitions between bands are smeared by 0.1 eV, and their lifetimes, which would smooth peaks and dips, are left out.", "A reflectance is a flat surface's at normal incidence, and the colour is that of its mirror reflection in daylight. They and ε are means over polarisations. The film is free-standing and has that mean ε, and the sunlight is AM1.5G. The sphere is far smaller than the wavelength, and a value for a range is a mean over photon energy.", "These are the figures of the magnetic order that is given, and can change much with that order. The plasma energy and colour can be far off if the moments are false.", "The lowest plasmon is taken as the first energy at which ε₁ rises through zero with an ε₂ under 2, or under 5 if that zero is sharp. The strongest peak of energy loss can lie far higher. Over 8 eV ε₁ often grazes zero, so the plasmon can be many eV wide, and another zero could have counted. Its energy hasn't been tested against measurement.", "The remaining notes are on the crystal's structure and ground state.", "r²SCAN puts the magnetic metals Cr, Fe and Co too low in energy beside many of their compounds, so one that has been made can seem unstable, most of all where that element is among its competing phases.", "r²SCAN can give a metal moments that are too large, or that the real one lacks, and can choose the wrong order."], "caution": "The crystal's structure or ground state is in some doubt; see the notes after the results.", "values": {"unscreened_plasma_energy_of_free_electrons_eV": 3.32, "least_unscreened_plasma_energy_over_polarisations_eV": 3.01, "polarisation_of_plasmon_and_onset": "along b", "lowest_plasmon_eV": 20.61, "interband_onset_eV": null, "reflectance_percent": {"450 nm": 49, "550 nm": 49, "633 nm": 51, "650 nm": 52}, "permittivity_at_633_nm": {"ε1": 4.6, "ε2": 21}, "interband_ε2": {"0.5 eV": 54, "0.75 eV": 43, "1 eV": 37, "1.25 eV": 31, "1.5 eV": 24, "2 eV": 20, "3 eV": 18, "5 eV": 10}, "colour_CIELAB": {"L*": 76, "a*": 2, "b*": 1, "C*": 2}, "sunlight_absorbed_by_an_opaque_piece_percent": 45, "daylight_through_a_10_nm_film_percent": 23, "width_of_hyperbolic_range_eV": 0.0, "absorption_of_a_small_sphere_in_water_um2_per_um3": {"400 to 700 nm": 12, "700 to 1350 nm": 5.0}, "mean_interband_ε2_from_800_to_2500_nm": 37}, "structure": {"cell": {"a": 3.676, "b": 5.051, "c": 7.718}, "sites": [["Nb", "4i", 0, 0, 0.2982], ["Fe", "2b", 0, 0.5, 0.5], ["Si", "4g", 0, 0.2643, 0]], "relaxed_in": "r²SCAN", "starting_structure": "a guess, made by putting other elements into another crystal's structure, and relaxing or resizing it with learned potentials"}, "ground_state": {"method": "r²SCAN", "program": "dft", "energy_above_hull_meV_per_atom": 15, "magnetic_order": "ferromagnetic", "kind_of_order_is_decided_in_this_method": false}, "notes_on_the_results": {"notes": ["The free electrons' plasma energy is 3.32 eV (3.4 along a, 3.6 along b and 3.0 along c). The plasmon is given for light polarised along b, where the crystal conducts best. That polarisation's ε₁ first rises through zero at 0.71 eV, but with an ε₂ of 42 that is too damped to count as a plasmon. The lowest zero that is sharp, or has little loss, is the plasmon at 20.61 eV.", "For light polarised along b, the ε₂ of the transitions between bands is already over 1 at 0.3 eV, the lowest energy that is looked at, so no onset is given. A clear window, in which it stays under 1 just above the plasmon, is looked for only where the plasmon lies under 5 eV.", "The absorption of a small sphere of it in water has no strong, clear peak between 0.5 and 5 eV, but rises to 43 μm² per μm³ by 5 eV. The sphere's plasmon needs ε₁ near −3.5 and a small ε₂.", "From 6.54 eV to 7.59 eV, ε₁ is negative for one polarisation and positive for another, and that is the widest of several such stretches. But to count as hyperbolic it has to be larger in size than ε₂ in both, and no such range is 0.05 eV wide. Within that stretch it comes nearest at 7.28 eV, where ε is −1.7 + 8.3i along a, 2.6 + 10i along b and −1.4 + 11i along c.", "The remaining notes are on the crystal's structure and ground state.", "The magnetic order is undecided, since the lowest states are too close to rank with confidence."]}, "run_times": {"this_property": ["r²SCAN single point with independent-particle optics (5 atoms, 1,536 k-points, 38 empty bands, k·p interpolation between the k-points, spin-polarised): 29 min on 4 vCPUs (AMD EPYC)."]}}